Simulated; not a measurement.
{"formula": "BaHg2ZnF8", "space_group": "P2/m", "property": "effective masses", "method": {"name": "r²SCAN without spin–orbit coupling or phonons, as the bare bands' conductivity masses, averaged over each edge's carriers at 300 K", "program": "The DFT code and BoltzTraP2 26.3.1", "known_error": "We have no test on bands as narrow as its holes', whose masses depend strongly on the functional, and whose real carriers often hop as small polarons, while in our tests the electrons' masses of 12 semiconductors were 8% off HSE06's."}, "notes": ["A carrier's mass is the harmonic mean over directions.", "The distance to the next band is the least at one k-point, among the states within 0.1 eV of the edge.", "Spin–orbit coupling on its heavy atoms can change the masses markedly.", "Coordinates of k are in the reciprocal axes of the conventional cell.", "The remaining notes are on the crystal's structure and ground state.", "The gap of a halide in r²SCAN is typically 25 to 35% too narrow, by our tests."], "caution": "Some of these results are doubtful; see the notes after them.", "structure": {"cell": {"a": 4.572, "b": 7.529, "c": 5.379, "beta": 89.92}, "sites": [["Ba", "1a", 0, 0, 0], ["Hg", "2l", 0.5, 0.2701, 0.5], ["Zn", "1b", 0, 0.5, 0], ["F", "2m", 0.4775, 0, 0.7393], ["F", "2n", 0.3493, 0.5, 0.7671], ["F", "4o", 0.127, 0.2957, 0.2323]], "relaxed_in": "r²SCAN", "starting_structure": "a calculated one from the Alexandria database"}, "values": {"electron_mass_mₑ": 0.51, "electron_masses_by_direction_mₑ": {"at 5° from [101]": 0.46, "along b": 0.49, "at 4° from [10−1]": 0.58}, "electron_density_of_states_mass_mₑ": 0.5, "effective_density_of_conduction_states_at_300_K_per_cm3": 8.9e+18, "conduction_bottom_at": "Γ", "distance_to_the_next_conduction_band_eV": 2.17, "hole_mass_mₑ": 3.6, "hole_masses_by_direction_mₑ": {"along [101]": 2.6, "along b": 3.3, "at 10° from [10−1]": 6.9}, "hole_density_of_states_mass_mₑ": 5.7, "effective_density_of_valence_states_at_300_K_per_cm3": 3.4e+20, "valence_top_at": "zone-boundary point k = (0, 0.5, 0)", "distance_to_the_next_valence_band_eV": 0.2}, "ground_state": {"method": "r²SCAN", "program": "dft", "energy_above_hull_meV_per_atom": 78, "magnetic_order": "none"}, "notes_on_the_results": {"notes": ["HSE06 puts the valence top at zone-boundary point k = (0.5, 0, 0), so the holes' masses may differ from these."]}, "run_times": {"this_property": ["r²SCAN single point with band energies, 2 runs (12 atoms, 48 k-points): 10 s (bands at 1 k-point) and 25 s (bands at 90 k-points) on 4 vCPUs (Intel Xeon).", "r²SCAN single point with band energies, 4 runs (12 atoms, 48 k-points): from 7 s to 39 s (both of those: bands at 320 k-points) on 16 vCPUs (Intel Xeon), summing to 70 s.", "BoltzTraP2, band interpolation and Boltzmann transport (12 atoms, 4 bands, 619 irreducible k-points): 5 s on 4 vCPUs (AMD EPYC).", "Together these used 21 vCPU-minutes."]}}